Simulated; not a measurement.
{"formula": "LaBi2O4F", "space_group": "P4/mmm", "property": "electronic permittivity and Born charges", "method": {"name": "HSE06 perturbation theory, with the ions held, on the structure from r²SCAN", "program": "dft", "known_error": "In our tests of HSE06 on 19 crystals without moments, the electronic permittivity was typically 2% from the measured one, and at worst 35% too low."}, "notes": ["The indices and the reflectance, at normal incidence, hold well below the gap and above the vibrations, and the polarisability is by Clausius and Mossotti's relation. A single permittivity is a mean over directions, and the single index and the reflectance follow from the mean electronic permittivity. The principal indices are listed lowest first, and the birefringence is their spread.", "Tensors have x along a and y in the plane of a and b, and a Born tensor is that of the atom at its site's listed position, with a row for each direction of the field.", "The values leave out spin–orbit coupling.", "The remaining notes are on the crystal's structure and ground state.", "The gap in r²SCAN is typically 20 to 30% too narrow, by our tests.", "With spin–orbit coupling a gap in r²SCAN is usually too narrow, so it needn't be nearer the real one than the gap without."], "caution": "Some of these results are doubtful; see the notes after them.", "values": {"electronic_permittivity": 4.56, "refractive_index": 2.13, "principal_refractive_indices": [2.095, 2.155, 2.155], "birefringence": 0.06, "reflectance_below_the_gap": 0.131, "electronic_polarisability_Å3_per_formula_unit": 17.2, "electronic_permittivity_tensor": [[4.64, 0, 0], [0, 4.64, 0], [0, 0, 4.39]], "born_charges_e": [{"site": "La", "mean": 4.23, "tensor": [[3.74, 0, 0], [0, 3.74, 0], [0, 0, 5.21]]}, {"site": "Bi", "mean": 4.02, "tensor": [[4.81, 0, 0], [0, 4.81, 0], [0, 0, 2.44]]}, {"site": "O", "mean": -2.65, "tensor": [[-3.68, 0, 0], [0, -2.14, 0], [0, 0, -2.11]]}, {"site": "F", "mean": -1.69, "tensor": [[-1.71, 0, 0], [0, -1.71, 0], [0, 0, -1.64]]}]}, "structure": {"cell": {"a": 3.895, "c": 8.767}, "sites": [["La", "1a", 0, 0, 0], ["Bi", "2h", 0.5, 0.5, 0.2995], ["O", "4i", 0, 0.5, 0.1755], ["F", "1b", 0, 0, 0.5]], "relaxed_in": "r²SCAN", "starting_structure": "a calculated one from the Open Quantum Materials Database"}, "ground_state": {"method": "r²SCAN", "program": "dft", "energy_above_hull_meV_per_atom": 89, "magnetic_order": "none"}, "notes_on_the_results": {"notes": ["Where the gap without exact exchange is narrow or closed, as it is here, HSE06's electronic permittivity can be far off. In our test on PbS, as HSE06 relaxed it, it was 24% too low.", "The structure's stability wasn't tested in HSE06. In r²SCAN a vibration at Γ is imaginary, at 107i cm⁻¹."]}, "run_times": {"this_property": ["HSE06 single point (8 atoms, 32 k-points): 11 s on 16 vCPUs (Intel Xeon).", "HSE06 DFPT permittivity and Born charges with their ground state (8 atoms, 32 k-points, 256-point k-mesh for the field's response in a reduced basis, 400-point k-mesh for the sum of the electric susceptibility, 18-point k-mesh for the exact exchange in that response): 7.2 min on 32 vCPUs (Intel Xeon).", "Together these used 3.9 vCPU-hours."]}}